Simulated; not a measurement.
{"step": "Mo(CH2CHCH2)Cp(CO)2* → MoCp(CO)2* + CH2CHCH2*", "covered_by": "O*, 20 in the cell, or 11.4 a nm²", "abbreviations": {"Cp": "cyclopentadienyl, C5H5"}, "face": "Mo(110)", "about": "Part of a network of reactions for the thermal atomic layer deposition of Mo on itself. The slab was cut from the crystal at rev-vdW-DF2's lattice (a = 3.149 Å), and is 6.7 Å thick, with its lowest 50% of atoms held. In rev-vdW-DF2's tests of this slab with Cl, CO and an adatom, a finer k-mesh than the energies' moved an energy of adsorption by up to 0.03 eV (1.5%), a wider cell (where the site was the same) by 0.02 eV (0.8%), and more held layers by 0.02 eV (0.9%), where the percentages are of those energies' mean size. ", "method": "Plane-wave PAW DFT in our DFT code. rev-vdW-DF2 made the structures and vibrations, from starts that learned potentials proposed, and r²SCAN+rVV10, optB88-vdW and RPBE are single points on those structures. optB88-vdW is close kin to rev-vdW-DF2, so their agreement shows little. RPBE has no dispersion, so it binds large fragments too weakly, to the slab and to each other. A star marks what is adsorbed. Energies are electronic, with no zero-point energy unless they say so. PET-MAD ran with D3 dispersion. The slab is Mo100, with its lowest 50 atoms held, in a cell of 1.75 nm² by 25 Å, with a dipole correction. Its k-mesh is 2×2 shifted for structures and 3×3 for energies, which are extrapolated from a Gaussian smearing of 0.2 eV. Each energy had a search for lower electronic states. rev-vdW-DF2's also tested for a magnet, and the other methods have spin only where it found one. In a bond or a structure the slab's atoms are marked (s) and the layer's (l), and z is from the slab's highest atom under the layer alone. Atoms count as bonded within 1.22 times the sum of their covalent radii plus 0.1 Å, and hollows of different stacking aren't told apart. Wavenumbers are with the slab held still, so by the reduced mass the stretch of a bond to one of its atoms is too low, by up to about half where that atom is much the lighter. The layer is held still too, so the stretch of a heavy atom's bond to one of its light atoms can be several times too low. The layer's copies are spectators, and whatever the equation names is added to them. Every structure has that same count, which stay whole on the slab but are arranged anew, and its energy is taken against the layer alone, as its own search arranged it, which needn't be the lowest way. What is added can squeeze the spectators into the rest of a small cell, which can cost more than on a wide face at this coverage. Only a metal atom that is added, bare or in a complex, may bond to spectators, and not if one of its ligands is their like. Any other bond to one counts as another species, and so as another step. Whether such a layer would form, or last at a process's temperature, isn't tested here. Each reactant and product is at its lowest found, in a cell of its own with the whole layer. But Mo(CH2CHCH2)Cp(CO)2* was sought by landing the free molecule, so a lower form may lie behind a barrier. A path may pass through such a form, and the values still count from the given one.", "the_layer_alone_in_rev-vdW-DF2": {"copies_by_their_bonds": {"O to 3 Mo": 16, "O to 4 Mo": 4}}, "search": "The learned potential PET-MAD began 32 scans, tried tops in 80 further arrangements of the spectators, and refined the lowest. DFT tried 1 of its lowest paths, and a lower one may exist. Moves between sites, of the spectators too, are taken to be faster than the step.", "known_errors": ["Against 15 barriers of small molecules on Ru, Rh, Ir and NiAl, derived from measurements (three are those of functionals that match molecular beams, one of them RPBE), the mean absolute error was 0.41 eV (46% of the mean size) in rev-vdW-DF2, 0.50 (55%) in r²SCAN+rVV10, 0.35 (39%) in optB88-vdW and 0.16 (18%) in RPBE. On average rev-vdW-DF2 put the 7 from the gas 0.56 eV (77%) too low, the 5 splittings on the surface 0.29 eV (31%) too low and the 3 recombinations 0.28 eV (22%) too high. In rev-vdW-DF2, 29 differences between them of over 0.2 eV (0.87 on average) were 58% off, and 86% had the right sign. So rev-vdW-DF2 missed our pass mark (0.2 eV and 25%, with differences under 50% off and 85% right in sign). RPBE met it. Trends between faces are barely tested. No measured case had a halogen, a precursor or a large ligand, or was on Mo or a silicide.", "In all 26 whole reactions that were checked against tabulated enthalpies (of metal halides, carbonyls and RuO₄), all four methods put the way from the gaseous precursor to the film too far uphill, by a mean 1.6 to 1.9 eV a molecule (47% to 57% of the mean size). Their spread doesn't show this error, and how it's shared among the steps is unknown.", "That check is of clean faces. Among spectators only two values were checked, water's binding among O on Ru and CO's barrier to burning among O on Rh (with 0.44 of a layer, against the measured 0.5), and the mean absolute error was 0.18 eV (20% of the mean size) in rev-vdW-DF2, 0.33 (37%) in r²SCAN+rVV10, 0.18 (21%) in optB88-vdW and 0.27 (30%) in RPBE. These are too few for a pass.", "A lower arrangement may exist. A fragment that is no step's reactant has seldom had such a start.", "Of 161 random states and tops on covered faces, a search twice as long from another seed found one lower by over 0.1 eV for 29 (18%), by 1.12 eV at most, and only a higher one for 25. It found one for 1 of the 2 that had none.", "In 14 random cases with no spin in the narrower cells, VASP's r²SCAN+rVV10 gave the saddles' heights over their two ends within 0.008 eV of this program's on average (1.0% of their mean size), and 0.04 eV at worst."], "outcome": "The top is a saddle that was converged on DFT's forces, with a negative curvature along its mode. DFT relaxations from its two sides gave the structures before and after it. Those could stop at 0.05 eV/Å, so either may be a shelf and no true minimum. The Mo–C distance is already 2.93 Å in the minimum before this saddle, which is past what counts as a bond. DFT also followed that first stretch, and its top lies 0.11 eV lower in rev-vdW-DF2.", "top_above_the_reactants_eV": {"covered": {"rev-vdW-DF2": 0.31, "r²SCAN+rVV10": 0.32, "optB88-vdW": 0.24, "RPBE": 0.45, "range": "0.21 eV, 64% of their mean size (0.08 eV without RPBE)"}}, "top_above_the_free_molecule_eV": {"covered": {"rev-vdW-DF2": -1.26, "r²SCAN+rVV10": -1.8, "optB88-vdW": -1.1, "RPBE": 2.3, "range": "4.10 eV, 254% of their mean size (0.70 eV without RPBE)", "signs": "differ, but only by RPBE's"}}, "entrance": "PET-MAD pressed the molecule through the layer onto the slab and lifted it off in several ways, and DFT relaxed only the highest point of the lowest one or two, with the height of its centre held and springs that keep its bonds from stretching far, which can raise it. A point whose layer then moved by over 0.8 Å is passed over, so the easiest way in may be lower. It lay 2.3 Å from the slab, and at -1.12 eV against the free molecule in rev-vdW-DF2. So no clear barrier over the gas was seen, but the potential may hide one further in.", "rates": {"about": "By transition-state theory, at kT/h over the highest in free energy of the top and the two sides, with no tunnelling, diffusion or count of equivalent paths. Where two fragments meet, a constant is per site, and is to be multiplied by both coverages. The adsorbate's atoms vibrate harmonically on a rigid slab, with imaginary modes and those under 50 cm⁻¹ raised to that, which understates the entropy of what is loosely bound. They leave out the layer's own vibrations and the entropy of its arrangements. The products apart have no energy here, so no rise to them is counted.", "°C": [200, 300, 400], "forward": {"rev-vdW-DF2_zero_point_change_to_the_top_eV": 0.06, "rev-vdW-DF2_prefactor_over_the_top_at_300_°C_per_s": "1.7e+12", "log10_rate_constant_per_s": {"rev-vdW-DF2": [8.2, 8.9, 9.4], "r²SCAN+rVV10": [8.1, 8.8, 9.3], "optB88-vdW": [8.9, 9.5, 9.9], "RPBE": [6.7, 7.7, 8.3], "range": [2.2, 1.8, 1.6], "range_without_RPBE": [0.8, 0.7, 0.6]}}, "from_the_gas": {"about": "Of an ideal gas that is trapped at every collision, and then either leaves or takes this step, on 15 sites a nm². It assumes a free way to where the path begins, which may be a ready hole in the layer, so the real chance may be orders of magnitude lower.", "collisions_per_site_and_s_at_10_Pa": [5000.0, 4600.0, 4200.0], "log10_chance_per_collision_if_the_way_in_is_free": {"rev-vdW-DF2": [0.0, 0.0, -0.2], "r²SCAN+rVV10": [0.0, 0.0, 0.0], "optB88-vdW": [0.0, -0.1, -0.8], "RPBE": [-33.8, -29.4, -26.3], "range": [33.8, 29.4, 26.3], "range_without_RPBE": [0.0, 0.1, 0.8]}}}, "in_rev-vdW-DF2": {"apart": {"Mo(CH2CHCH2)Cp(CO)2*": "Mo to 3 Mo; C to 2 Mo; C to 1 Mo; C to 3 Mo; C to 4 Mo; O to 2 Mo", "MoCp(CO)2*": "Mo to 4 Mo; C to 3 Mo (×2); O to 2 Mo; O to 1 Mo; Mo to a spectator's O"}, "along_the_path": {"before": {"eV_against_the_top_on_the_structures_mesh": -0.25, "parting_Mo1–C5_Å": 2.93, "bonded": "Mo to 3 Mo; C to 2 Mo; C to 1 Mo; C to 3 Mo (×2); O to 2 Mo (×2); C to 4 Mo; Mo to a spectator's O"}, "top": {"eV_against_the_top_on_the_structures_mesh": 0.0, "parting_Mo1–C5_Å": 3.14, "bonded": "Mo to 3 Mo; C to 1 Mo; C to 2 Mo; C to 3 Mo; O to 2 Mo (×2); C to 4 Mo; Mo to a spectator's O"}, "after": {"eV_against_the_top_on_the_structures_mesh": -0.12, "parting_Mo1–C5_Å": 3.3, "bonded": "Mo to 3 Mo; C to 1 Mo (×2); C to 2 Mo; C to 3 Mo; O to 2 Mo (×2); C to 4 Mo; Mo to a spectator's O"}}, "at_the_top": {"bonds_to_the_slab_Å": {"Mo1–Mo(s)": [2.86, 2.88, 2.89], "C5–Mo(s)": [2.6], "C7–Mo(s)": [2.49, 2.62], "C20–Mo(s)": [2.12, 2.38, 2.43], "O21–Mo(s)": [2.17, 2.34], "C22–Mo(s)": [2.15, 2.19, 2.49, 2.62], "O23–Mo(s)": [2.11, 2.12]}, "own_bonds_Å": {"C2–C5": 1.37, "C5–C7": 1.46, "Mo1–C10": 2.38, "Mo1–C12": 2.37, "C10–C12": 1.42, "Mo1–C14": 2.34, "C12–C14": 1.43, "Mo1–C16": 2.35, "C14–C16": 1.42, "Mo1–C18": 2.38, "C10–C18": 1.43, "C16–C18": 1.43, "Mo1–C20": 1.99, "C20–O21": 1.32, "Mo1–C22": 1.95, "C22–O23": 1.32}, "bader_charge_e": -1.23, "bader_charges_e": {"Mo1": 1.44, "C2": -0.08, "C5": -0.12, "C7": -0.32, "C10": -0.13, "C12": -0.09, "C14": -0.11, "C16": -0.12, "C18": -0.14, "C20": -0.1, "O21": -1.07, "C22": -0.12, "O23": -1.08}, "work_function_eV": {"the_layer_alone": 6.07, "with_it": 4.87}, "wavenumbers_cm-1": "101i 55 61 101 124 155 172 180 203 216 261 301 312 318 329 359 377 386 407 445 457 510 525 551 569 592 598 616 655 685 819 824 826 839 854 911 913 933 943 958 985 1001 1008 1042 1054 1055 1116 1177 1193 1249 1255 1257 1353 1354 1380 1413 1416 1423 1529 3013 3052 3070 3093 3131 3134 3143 3148 3154 3192", "to_the_nearest_spectators_Å": ["Mo1–O(l) 2.04", "H8–O(l) 2.02", "H3–O(l) 2.14"]}}, "notes": ["The clean face's top is no saddle.", "In RPBE the reactant lies above the free molecule at this structure, so barriers and rates from that state mean little there."], "doubts": ["Some of these results are doubtful; see the notes after them."], "notes_on_the_results": {"doubts": ["On PET-MAD 19 of 112 starts of Mo(CH2CHCH2)Cp(CO)2* on the clean face broke up, so it may split as it lands. Its state is only the lowest that stayed whole."]}, "run_times": ["a search for a fragment's layers with the learned potential PET-MAD (137 atoms): 3,365 s on 16 vCPUs (AMD EPYC).", "anneals by molecular dynamics, and relaxations with a learned potential, and not DFT (120 atoms): 127 s on one shared H100.", "relaxations with a learned potential, and not DFT (120 atoms): 2 s on one shared H100.", "rev-vdW-DF2 relaxation of a slab in our DFT code, 5 runs (120 atoms): 97 to 460 s each on 16 vCPUs (AMD EPYC, Intel Xeon).", "rev-vdW-DF2 single point on a slab in our DFT code, with a search for lower electronic states, 3 runs (120 atoms): 42 to 709 s each on 16 vCPUs (AMD EPYC).", "a search for a fragment's poses with the learned potential PET-MAD (123 atoms): 1,533 s on 16 vCPUs (AMD EPYC).", "a search for a step's saddles with the learned potential PET-MAD, 2 runs (123 to 143 atoms): 2,060 to 2,924 s each on 16 vCPUs (AMD EPYC).", "a search for a fragment's poses among spectators with the learned potential PET-MAD (143 atoms): 2,046 s on 16 vCPUs (Intel Xeon).", "rev-vdW-DF2 search for a saddle and its ends in our DFT code, with the learned potential PET-MAD choosing the steps, 2 runs (143 atoms): 1,745 to 2,785 s each on 16 vCPUs (AMD EPYC).", "r²SCAN+rVV10 single point on a slab in our DFT code, with a search for lower electronic states, 2 runs (120 to 143 atoms): 326 to 349 s each on 16 vCPUs (AMD EPYC).", "optB88-vdW single point on a slab in our DFT code, with a search for lower electronic states, 2 runs (120 to 143 atoms): 104 to 376 s each on 16 vCPUs (AMD EPYC, Intel Xeon).", "RPBE single point on a slab in our DFT code, with a search for lower electronic states, 2 runs (120 to 143 atoms): 114 to 513 s each on 16 vCPUs (AMD EPYC, Intel Xeon).", "a run of our DFT code that needed more memory (143 atoms): 361 s on 16 vCPUs (AMD EPYC).", "rev-vdW-DF2 single point on a slab in our DFT code, with a search for lower electronic states (143 atoms): 385 s on 32 vCPUs (AMD EPYC).", "rev-vdW-DF2 force constants of an adsorbate by finite differences in our DFT code, 4 runs (143 atoms): 1,304 to 3,136 s each on 16 vCPUs (AMD EPYC, Intel Xeon)."]}